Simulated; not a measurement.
{"formula": "TiMo", "space_group": "Cmmm", "property": "plasma frequency and Fermi velocity", "method": {"name": "r²SCAN", "program": "The DFT code and BoltzTraP2 26.3.1", "known_error": "In our tests on 28 metals, its plasma frequencies missed the measured ones by 13% in the median and were mostly too high, most of all in the magnets Fe and FeSn, at 1.7 and 2.6 times the measured."}, "notes": ["BoltzTraP2 interpolated the bands from 981 irreducible k-points. The sums over the Fermi surface are at 300 K, without spin–orbit coupling. The plasma frequency is Drude's, unscreened. All electrons are taken to have one mean free path λ, which isn't calculated. Correlations that make electrons heavier are left out."], "values": {"plasma_frequency_eV": 6.95, "rms_fermi_velocity_1e5_m_per_s": 5.2, "resistivity_times_mean_free_path_1e-16_ohm_m2": 5.7, "lowest_plasma_frequency_eV": 6.78, "highest_plasma_frequency_eV": 7.1, "resistivity_times_mean_free_path_along_best_axis_1e-16_ohm_m2": 5.42, "resistivity_times_mean_free_path_along_worst_axis_1e-16_ohm_m2": 6.0}, "structure": {"cell": {"a": 3.182, "b": 4.664, "c": 4.261}, "sites": [["Ti", "2a", 0, 0, 0], ["Mo", "2c", 0.5, 0, 0.5]], "relaxed_in": "r²SCAN", "starting_structure": "a calculated one from the Materials Project"}, "ground_state": {"method": "r²SCAN", "program": "dft", "energy_above_hull_meV_per_atom": 55, "magnetic_order": "none"}, "notes_on_the_results": {"notes": ["The plasma frequency is 7.10 eV along b, 6.96 along a and 6.78 along c, with a root mean square of 6.95. On their own k-mesh, these sums have 1.08 states per eV and atom at the Fermi level.", "The resistivity times λ is 5.42 × 10⁻¹⁶ Ω m² along b, 5.71 along c and 6.00 along a, with a harmonic mean of 5.70.", "The remaining notes are on the crystal's structure and ground state.", "Another structure of this formula, one from Alexandria in space group Imma, lies 48 meV per atom below the crystal."]}, "run_times": {"this_property": ["r²SCAN single point with band energies, 3 runs (2 atoms, 1,440 k-points): from 9 s (bands at 365 k-points) to 11 s (bands at 981 k-points) on 4 vCPUs (AMD EPYC), summing to 30 s.", "BoltzTraP2, band interpolation and Boltzmann transport, 2 runs (2 atoms, 4 bands): 9 s (365 irreducible k-points) and 10 s (981 irreducible k-points) on 4 vCPUs (AMD EPYC).", "Together these used 3.3 vCPU-minutes."]}}